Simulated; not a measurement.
{"fragment": "cymene", "formula": "C10H14", "abbreviations": {"cymene": "p-cymene, C10H14"}, "face": "Ru(10-15)", "about": "Part of a network of reactions for the thermal atomic layer deposition of Ru on itself. The slab was cut from the crystal at rev-vdW-DF2's lattice (a = 2.711, c = 4.276 Å), and is 7.2 Å thick, with its lowest 50% of atoms held. It has narrow (0001) terraces, between steps of both close-packed sorts. In rev-vdW-DF2's tests of this slab with Cl, CO and an adatom, a finer k-mesh than the energies' moved an energy of adsorption by up to 0.01 eV (0.6%), a wider cell (where the site was the same) by 0.01 eV (0.6%), and more held layers by 0.13 eV (7.0%), where the percentages are of those energies' mean size.", "method": "Plane-wave PAW DFT. rev-vdW-DF2 made the structures and vibrations, from starts that learned potentials proposed, and r²SCAN+rVV10, optB88-vdW and RPBE are single points on those structures. optB88-vdW is close kin to rev-vdW-DF2, so their agreement shows little, and RPBE has no dispersion, so it binds large fragments too weakly. A star marks what is adsorbed. Each fragment is alone in its cell on a clean face, where a film that grows is crowded and rough. Energies are electronic, with no zero-point energy unless they say so. The slab is Ru100, with its lowest 50 atoms held, in a cell of 1.69 nm² by 25 Å, with a dipole correction. Its k-mesh is 2×2 shifted for structures and 2×2 shifted for energies, which are extrapolated from a Gaussian smearing of 0.2 eV. Each energy had a search for lower electronic states. rev-vdW-DF2's also tested for a magnet, and the other methods have spin only where it found one. Free molecules and solids were relaxed in rev-vdW-DF2 too, in cells and meshes of their own, and each method has one cutoff for them and the slab. Atoms count as bonded within 1.22 times the sum of their covalent radii plus 0.1 Å, and hollows of different stacking aren't told apart. Wavenumbers are with the slab held still, so by the reduced mass the stretch of a bond to one of its atoms is too low, by up to about half where that atom is much the lighter.", "search": "The learned potential PET-MAD relaxed 112 starts, which were made by docking it at random sites. It then tried 96 changes to the lowest. Another learned potential relaxed 144 more starts. DFT relaxed 4 of the proposed structures.", "known_errors": ["Against 9 binding energies of H, O and small molecules on Ru, Rh and Ir, derived from measurements, the mean absolute error was 0.33 eV (29% of the mean size) in rev-vdW-DF2, 0.49 (43%) in r²SCAN+rVV10, 0.33 (29%) in optB88-vdW and 0.29 (25%) in RPBE. In rev-vdW-DF2, all of them were too strong. RPBE's error is mostly that of NH₃ and two alkanes, which it binds too weakly or not at all. In rev-vdW-DF2, 7 differences between them of over 0.2 eV (0.61 on average) were 25% off, and 100% had the right sign. So rev-vdW-DF2 missed our pass mark (0.2 eV and 25%, with differences under 50% off and 85% right in sign). Trends between faces are barely tested. No measured case had a halogen, a precursor or a large ligand, or was on Mo or a compound.", "A random 75 early fragments were searched again, about three times as hard and from another seed. In rev-vdW-DF2 that found a state over 0.1 eV lower (3% of a mean formation energy) in 6 of them, by at most 0.8 eV. The larger ones among them had had about 50 to 65 starts on PET-MAD, where later ones have 112."], "first_starts_that_became_something_else_on_PET-MAD": {"cyclo[C(CH(CH3)2)CHCC(CH3)CHCH]* + H*": 11, "cyclo[C(CH(CH3)2)CCHC(CH3)CHCH]* + H*": 7, "cyclo[C(CH(CH3)2)CCC(CH3)CHCH]* + 2 H*": 1}, "adsorption_energy_eV": {"reaction": "cymene(g) → cymene*", "rev-vdW-DF2": -2.9, "r²SCAN+rVV10": -3.42, "optB88-vdW": -2.76, "RPBE": -0.64, "range": "2.78 eV, 114% of their mean size (0.66 eV without RPBE)", "signs": "agree"}, "formation_energy_eV": {"reaction": "10 CH4(g) → cymene* + 13 H2(g)", "rev-vdW-DF2": 5.72, "r²SCAN+rVV10": 6.43, "optB88-vdW": 5.78, "RPBE": 9.36, "range": "3.64 eV, 53% of their mean size (0.71 eV without RPBE)", "signs": "agree"}, "desorption": {"about": "Whole, by detailed balance with an ideal gas, assuming that every collision sticks with no barrier, on 15 sites a nm². It may react sooner. The adsorbate's atoms vibrate harmonically on a rigid slab, with imaginary modes and those under 50 cm⁻¹ raised to that, which understates the entropy of what is loosely bound.", "°C": [200, 300, 400], "rev-vdW-DF2_zero_point_change_on_adsorbing_eV": -0.06, "free_energy_of_adsorption_at_10_Pa_eV": {"rev-vdW-DF2": [-1.43, -1.11, -0.8], "r²SCAN+rVV10": [-1.95, -1.63, -1.32], "optB88-vdW": [-1.29, -0.97, -0.66]}, "log10_rate_constant_per_s": {"rev-vdW-DF2": [-11.4, -6.0, -2.2], "r²SCAN+rVV10": [-16.9, -10.5, -6.1], "optB88-vdW": [-9.9, -4.7, -1.2], "range": [7.0, 5.8, 4.9]}, "unbound_at_this_structure_or_too_weakly_bound_for_a_rate_in": ["RPBE"]}, "in_rev-vdW-DF2": {"bonded": "C to 1 Ru (×6); H to 1 Ru", "bonds_to_the_slab_Å": {"C5–Ru(s)": [2.16], "C6–Ru(s)": [2.23], "C8–Ru(s)": [2.45], "C10–Ru(s)": [2.17], "H18–Ru(s)": [1.97], "C21–Ru(s)": [2.22], "C23–Ru(s)": [2.4]}, "own_bonds_Å": {"C1–C5": 1.5, "C5–C6": 1.43, "C6–C8": 1.46, "C8–C10": 1.44, "C10–C11": 1.52, "C11–C13": 1.53, "C11–C17": 1.53, "C10–C21": 1.44, "C5–C23": 1.43, "C21–C23": 1.45}, "bader_charge_e": -0.24, "bader_charges_e": {"C1": 0.02, "C5": -0.08, "C6": -0.11, "C8": -0.11, "C10": -0.09, "C11": 0.09, "C13": 0.01, "C17": -0.04, "C21": -0.11, "C23": -0.09}, "work_function_eV": {"clean": 4.87, "with_it": 4.03}, "d_band_centre_of_the_bonded_atoms_when_clean_eV": -1.33, "largest_move_of_a_slab_atom_Å": 0.09, "wavenumbers_cm-1": "46 54 73 95 143 154 188 225 232 258 280 311 332 346 385 406 420 467 489 553 568 609 684 763 775 792 855 861 867 888 934 953 971 989 1017 1036 1056 1097 1120 1168 1190 1241 1265 1278 1286 1294 1329 1347 1360 1393 1396 1406 1428 1441 1443 1449 1452 1521 2508 2749 2867 2910 2926 2951 2988 2991 3002 3015 3057 3061 3069 3073", "poses_and_their_eV_above_it_on_the_structures_mesh": [["C to 1 Ru (×6); H to 1 Ru", 0.0], ["C to 1 Ru (×5); H to 1 Ru", 0.02], ["C to 1 Ru (×4); H to 1 Ru", 0.03], ["C to 1 Ru (×4)", 0.17]], "structure_Å": "C1 0.00 0.00 2.51; H2 0.00 0.06 3.61; H3 -1.03 -0.22 2.18; H4 0.28 1.03 2.16; C5 0.97 -1.03 2.01; C6 2.37 -0.79 1.87; H7 2.78 0.20 2.09; C8 3.30 -1.91 1.81; H9 4.36 -1.67 1.89; C10 2.87 -3.25 2.09; C11 3.70 -4.21 2.93; H12 3.24 -4.18 3.94; C13 5.17 -3.79 3.08; H14 5.66 -3.73 2.10; H15 5.27 -2.83 3.59; H16 5.71 -4.54 3.67; C17 3.62 -5.67 2.45; H18 4.50 -5.88 1.76; H19 3.82 -6.38 3.27; H20 2.65 -5.95 2.01; C21 1.48 -3.49 1.78; H22 1.05 -4.48 1.94; C23 0.57 -2.37 1.68; H24 -0.50 -2.59 1.61; Ru(s) 1.37 -0.98 -0.11; Ru(s) 2.69 -3.35 -0.07; Ru(s) 3.97 -5.78 -0.14"}, "run_times": ["a search for a fragment's poses with the learned potential PET-MAD (124 atoms): 1,236 s on 16 vCPUs (AMD EPYC).", "relaxations with a learned potential, and not DFT (124 atoms): 32 s on one shared H100.", "rev-vdW-DF2 relaxation of a slab, 5 runs (100 to 124 atoms): 60 to 1,015 s each on 16 vCPUs (AMD EPYC, Intel Xeon).", "rev-vdW-DF2 single point on a slab, with a search for lower electronic states, 4 runs (100 to 124 atoms): 44 to 1,000 s each on 16 vCPUs (AMD EPYC, Intel Xeon).", "r²SCAN+rVV10 single point on a slab, with a search for lower electronic states, 2 runs (100 to 124 atoms): 226 to 309 s each on 16 vCPUs (AMD EPYC).", "optB88-vdW single point on a slab, with a search for lower electronic states, 2 runs (100 to 124 atoms): 54 to 235 s each on 16 vCPUs (AMD EPYC, Intel Xeon).", "RPBE single point on a slab, with a search for lower electronic states, 2 runs (100 to 124 atoms): 59 to 67 s each on 16 vCPUs (AMD EPYC, Intel Xeon).", "rev-vdW-DF2 force constants of an adsorbate by finite differences in the DFT code, 4 runs (124 atoms): 1,351 to 2,762 s each on 16 vCPUs (AMD EPYC, Intel Xeon)."]}